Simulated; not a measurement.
{"series": "Hf(N(CH3)2)* + H* → Hf* + HN(CH3)2*, on the clean faces of conductors", "what_changes": "the face", "about": "These values are gathered from the members' own records, and the series may have further members that aren't given here. A pair of members is compared in the methods that have both. The methods disagree on it if two put it in opposite orders, each by more than any stated margin, and it's otherwise too close to tell if one is within that margin. Signs are counted likewise. A percentage is null where the mean size is within the margin. Agreement between methods doesn't show that they're right.", "quantities": [{"quantity": "the reaction's energy, in eV", "methods_and_checks": ["Plane-wave PAW DFT. rev-vdW-DF2 made the structures and vibrations, from starts that learned potentials proposed, and r²SCAN+rVV10, optB88-vdW and RPBE are single points on those structures. optB88-vdW is close kin to rev-vdW-DF2, so their agreement shows little, and RPBE has no dispersion, so it binds large fragments too weakly. A star marks what is adsorbed. Each fragment is alone in its cell on a clean face, where a film that grows is crowded and rough. Energies are electronic, with no zero-point energy unless they say so. Against 9 binding energies of H, O and small molecules on Ru, Rh and Ir, derived from measurements, the mean absolute error was 0.33 eV (29% of the mean size) in rev-vdW-DF2, 0.49 (43%) in r²SCAN+rVV10, 0.33 (29%) in optB88-vdW and 0.29 (25%) in RPBE. In rev-vdW-DF2, all of them were too strong. RPBE's error is mostly that of NH₃ and two alkanes, which it binds too weakly or not at all. In rev-vdW-DF2, 7 differences between them of over 0.2 eV (0.61 on average) were 25% off, and 100% had the right sign. So rev-vdW-DF2 missed our pass mark (0.2 eV and 25%, with differences under 50% off and 85% right in sign). Trends between faces are barely tested. No measured case had a halogen, a precursor or a large ligand, or was on Mo or a compound. In all 26 whole reactions that were checked against tabulated enthalpies (of metal halides, carbonyls and RuO₄), all four methods put the way from the gaseous precursor to the film too far uphill, by a mean 1.6 to 1.9 eV a molecule (47% to 57% of the mean size). Their spread doesn't show this error, and how it's shared among the steps is unknown."], "members": [{"member": "HfN(100)", "rev-vdW-DF2": 1.36, "r²SCAN+rVV10": 1.6, "optB88-vdW": 1.45, "RPBE": 1.31}, {"member": "HfSi(210)", "rev-vdW-DF2": 0.66, "r²SCAN+rVV10": 0.81, "optB88-vdW": 0.63, "RPBE": 0.41}], "agreement": {"margin": 0.05, "all methods but RPBE": {"on_each_member's_sign": {"agree": 2, "disagree": 0}, "on_each_pair's_order": {"agree": 1, "disagree": 0}}, "all methods": {"on_each_member's_sign": {"agree": 2, "disagree": 0}, "on_each_pair's_order": {"agree": 1, "disagree": 0}}, "r²SCAN+rVV10 against rev-vdW-DF2": {"on_each_member's_sign": {"agree": 2, "disagree": 0}, "on_each_pair's_order": {"agree": 1, "disagree": 0}, "mean_difference": 0.195, "mean_absolute_difference_as_percent_of_the_mean_size": 19.3, "mean_absolute_difference_in_changes_between_members_as_percent_of_their_mean_size": 12.9}, "optB88-vdW against rev-vdW-DF2": {"on_each_member's_sign": {"agree": 2, "disagree": 0}, "on_each_pair's_order": {"agree": 1, "disagree": 0}, "mean_difference": 0.03, "mean_absolute_difference_as_percent_of_the_mean_size": 5.9, "mean_absolute_difference_in_changes_between_members_as_percent_of_their_mean_size": 17.1}, "RPBE against rev-vdW-DF2": {"on_each_member's_sign": {"agree": 2, "disagree": 0}, "on_each_pair's_order": {"agree": 1, "disagree": 0}, "mean_difference": -0.15, "mean_absolute_difference_as_percent_of_the_mean_size": 14.9, "mean_absolute_difference_in_changes_between_members_as_percent_of_their_mean_size": 28.6}}}, {"quantity": "the barrier, as the rise from the reactants to the highest of them, the top and the products, in eV", "methods_and_checks": ["Plane-wave PAW DFT. rev-vdW-DF2 made the structures and vibrations, from starts that learned potentials proposed, and r²SCAN+rVV10, optB88-vdW and RPBE are single points on those structures. optB88-vdW is close kin to rev-vdW-DF2, so their agreement shows little, and RPBE has no dispersion, so it binds large fragments too weakly. A star marks what is adsorbed. Each fragment is alone in its cell on a clean face, where a film that grows is crowded and rough. Energies are electronic, with no zero-point energy unless they say so. Against 15 barriers of small molecules on Ru, Rh, Ir and NiAl, derived from measurements (three are those of functionals that match molecular beams, one of them RPBE), the mean absolute error was 0.41 eV (46% of the mean size) in rev-vdW-DF2, 0.50 (55%) in r²SCAN+rVV10, 0.35 (39%) in optB88-vdW and 0.16 (18%) in RPBE. On average rev-vdW-DF2 put the 7 from the gas 0.56 eV (77%) too low, the 5 splittings on the surface 0.29 eV (31%) too low and the 3 recombinations 0.28 eV (22%) too high. In rev-vdW-DF2, 29 differences between them of over 0.2 eV (0.87 on average) were 58% off, and 86% had the right sign. So rev-vdW-DF2 missed our pass mark (0.2 eV and 25%, with differences under 50% off and 85% right in sign). RPBE met it. Trends between faces are barely tested. No measured case had a halogen, a precursor or a large ligand, or was on Mo or a silicide. In all 26 whole reactions that were checked against tabulated enthalpies (of metal halides, carbonyls and RuO₄), all four methods put the way from the gaseous precursor to the film too far uphill, by a mean 1.6 to 1.9 eV a molecule (47% to 57% of the mean size). Their spread doesn't show this error, and how it's shared among the steps is unknown."], "members": [{"member": "HfN(100)", "rev-vdW-DF2": 1.86, "r²SCAN+rVV10": 2.16, "optB88-vdW": 1.99, "RPBE": 1.82}, {"member": "HfSi(210)", "note": "On the lowest proposed path DFT couldn't converge this step's saddle, so the barrier is only an estimate, which may be too high or too low. The minimum just before the top, with the reactants side by side, lies 0.72 eV below them apart, so the barrier from there is that much higher.", "rev-vdW-DF2": 1.3, "r²SCAN+rVV10": 1.38, "optB88-vdW": 1.3, "RPBE": 1.09}], "agreement": {"margin": 0.05, "all methods but RPBE": {"on_each_member's_sign": {"agree": 2, "disagree": 0}, "on_each_pair's_order": {"agree": 1, "disagree": 0}}, "all methods": {"on_each_member's_sign": {"agree": 2, "disagree": 0}, "on_each_pair's_order": {"agree": 1, "disagree": 0}}, "r²SCAN+rVV10 against rev-vdW-DF2": {"on_each_member's_sign": {"agree": 2, "disagree": 0}, "on_each_pair's_order": {"agree": 1, "disagree": 0}, "mean_difference": 0.19, "mean_absolute_difference_as_percent_of_the_mean_size": 12.0, "mean_absolute_difference_in_changes_between_members_as_percent_of_their_mean_size": 39.3}, "optB88-vdW against rev-vdW-DF2": {"on_each_member's_sign": {"agree": 2, "disagree": 0}, "on_each_pair's_order": {"agree": 1, "disagree": 0}, "mean_difference": 0.065, "mean_absolute_difference_as_percent_of_the_mean_size": 4.1, "mean_absolute_difference_in_changes_between_members_as_percent_of_their_mean_size": 23.2}, "RPBE against rev-vdW-DF2": {"on_each_member's_sign": {"agree": 2, "disagree": 0}, "on_each_pair's_order": {"agree": 1, "disagree": 0}, "mean_difference": -0.125, "mean_absolute_difference_as_percent_of_the_mean_size": 7.9, "mean_absolute_difference_in_changes_between_members_as_percent_of_their_mean_size": 30.4}}}]}